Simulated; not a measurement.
{"formula": "CuMgP4O12", "space_group": "C2/c", "property": "band gap", "method": {"name": "HSE06, without phonons or spin–orbit coupling", "program": "dft", "known_error": "In our tests on nine magnetic oxides of copper, HSE06's gap was always wider than the measured one, by 1.4 eV on average."}, "notes": ["The least direct gap is taken within one spin.", "HSE06's band edges were sought on its k-mesh, at points where the ground state's bands lie at or near their edges, and where its own levels pointed to a narrower gap. So a place that symmetry doesn't fix is usually taken from those bands, and is only rough.", "Excitations within a partly filled d shell can absorb light far below this gap.", "Coordinates of k are in the reciprocal axes of the conventional cell.", "The remaining notes are on the crystal's structure and ground state.", "r²SCAN can choose the wrong magnetic order, or give one to a crystal that really has none."], "caution": "The crystal's structure or ground state is in some doubt; see the notes after the results.", "structure": {"cell": {"a": 11.575, "b": 8.355, "c": 9.914, "beta": 119.07}, "sites": [["Cu", "4c", 0.25, 0.25, 0], ["Mg", "4e", 0, 0.5464, 0.25], ["P", "8f", 0.0103, 0.238, 0.4787], ["P", "8f", 0.1959, 0.0107, 0.7078], ["O", "8f", 0.037, 0.3767, 0.4076], ["O", "8f", 0.054, 0.2648, 0.9216], ["O", "8f", 0.0734, 0.1086, 0.1515], ["O", "8f", 0.1461, 0.1457, 0.5774], ["O", "8f", 0.1935, 0.4264, 0.7993], ["O", "8f", 0.2193, 0.0772, 0.8572]], "relaxed_in": "r²SCAN", "starting_structure": "a calculated one from the Materials Project"}, "values": {"band_gap_eV": 4.2, "gap_type": "indirect, but nearly direct", "valence_top_at": "Γ", "conduction_bottom_at": "near k = (0.43, 0, 0.15)", "least_direct_gap_eV": 4.22, "least_direct_gap_at": "near k = (0.44, 0, 0)", "sizes_of_the_largest_moments_within_atomic_spheres_μB": {"Cu": 0.82}}, "ground_state": {"method": "r²SCAN", "program": "dft", "energy_above_hull_meV_per_atom": 4, "band_gap_eV": 1.23, "magnetic_order": "ferromagnetic", "kind_of_order_is_decided_in_this_method": false}, "notes_on_the_results": {"notes": ["Both edges belong to the minority spin.", "The remaining notes are on the crystal's structure and ground state.", "The magnetic order is undecided, since the lowest states are too close to rank with confidence."]}, "run_times": {"this_property": ["HSE06 single point with band energies (36 atoms, 18 k-points, bands at 6 k-points, spin-polarised): 1.9 min on 16 vCPUs (AMD EPYC)."]}}